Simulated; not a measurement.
{"formula": "Cs3W2Cl9", "space_group": "P6_3/mmc", "property": "lattice thermal conductivity", "of": {"temperature_K": 300}, "method": {"name": "the phonons' Boltzmann equation with three-phonon, four-phonon and isotope scattering but none by spins, and wave-like tunnelling between branches, on forces from r²SCAN+U+rVV10", "program": "The DFT code, phono3py 4.13 and FourPhonon 1.3, with our own scripts for the force constants", "known_error": "In our test of r²SCAN near 300 K on 7 crystals with such strongly damped phonons, it was typically a factor of 1.4 from the measured value, and mostly too low. None of those was a metal or a magnet, or held hydrogen."}, "notes": ["The conductivity is a mean over directions, for the perfect lattice as it is at 0 K, whether or not that survives to this temperature.", "The force constants were fitted to the forces in 22 randomly displaced supercells, with Born charges found by perturbation theory with PBEsol+U, on the crystal as relaxed in that, with a U of 6.2 eV on W.", "The strongest bonds set the cubic forces' share, which says little of a loosely held atom.", "The carriers' medians are weighted by the heat that each mode carries, and that of the free path needn't be the product of the other two. These medians follow whichever modes still carry the heat, so more scattering can raise them.", "Branches are counted from the lowest at each wavevector.", "The phonons' mesh has 243 wavevectors, and a listed mode's share of the heat is that of all its equivalent wavevectors together. The modes nearest Γ also stand for the longer waves that the mesh misses, so their shares, and those of the lowest frequencies, depend on the mesh.", "Tunnelling between branches is in the conductivity, and is left out of the shares of the heat and of the medians.", "An element's sites are numbered in the order in which the structure lists them.", "The heat capacity and the diffusivity too are the vibrations' alone.", "Wavevectors q are in the reciprocal axes of the conventional cell.", "The values leave out spin–orbit coupling.", "The remaining notes are on the crystal's structure and ground state.", "The magnetic orders were compared without spin–orbit coupling, which is strong on W, and can change which is lowest.", "r²SCAN+U+rVV10 can choose the wrong magnetic order, or give one to a crystal that really has none."], "caution": "Some of these results are doubtful; see the notes after them.", "values": {"conductivity_W_per_m_K": 0.58, "conductivity_by_axis_W_per_m_K": {"a": 0.6, "b": 0.6, "c": 0.55}, "isotopically_pure_conductivity_W_per_m_K": 0.59, "conductivity_in_100_nm_grains_W_per_m_K": 0.49, "conductivity_by_axis_within_one_100_nm_grain_W_per_m_K": {"a": 0.5, "b": 0.5, "c": 0.47}, "frequency_below_which_heat_is_carried_in_100_nm_grains_cm-1": {"50%": 26, "90%": 45}, "percent_of_heat_by_the_lowest_three_branches_in_100_nm_grains": 51, "lattice_thermal_diffusivity_mm2_per_s": 0.43, "isochoric_heat_capacity_MJ_per_m3_K": 1.35, "heat_carriers": {"median_free_path_nm": 17, "median_speed_km_per_s": 1.4, "median_lifetime_ps": 10, "percent_of_heat_capacity_that_carries_half_the_heat": 0.81}, "frequency_below_which_heat_is_carried_cm-1": {"50%": 23, "90%": 43}, "percent_of_heat_by_frequency_cm-1": {"0 to 10": 11, "10 to 20": 28, "20 to 30": 26, "30 to 40": 21, "40 to 50": 8, "50 to 60": 1, "over 60": 5}, "percent_of_heat_by_branch": {"1": 20, "2": 19, "3": 17, "4": 9, "5": 14, "6": 6, "7 to 84": 15}, "modes_that_carry_the_most_heat": [{"branch": 3, "at": "q = (1/9, 0, 0)", "equivalent_wavevectors": 6, "frequency_cm-1": 16, "speed_km_per_s": 2.6, "lifetime_ps": 25, "percent_of_heat": 7.2}, {"branch": 5, "at": "q = (1/9, 0, 1/3)", "equivalent_wavevectors": 12, "frequency_cm-1": 21, "speed_km_per_s": 2.2, "lifetime_ps": 12, "percent_of_heat": 4.9}, {"branch": 1, "at": "q = (1/9, 0, 0)", "equivalent_wavevectors": 6, "frequency_cm-1": 8, "speed_km_per_s": 1.3, "lifetime_ps": 56, "percent_of_heat": 4.4}, {"branch": 2, "at": "q = (1/9, 0, 1/3)", "equivalent_wavevectors": 12, "frequency_cm-1": 13, "speed_km_per_s": 1.5, "lifetime_ps": 21, "percent_of_heat": 4.2}, {"branch": 2, "at": "q = (1/9, 0, 0)", "equivalent_wavevectors": 6, "frequency_cm-1": 9, "speed_km_per_s": 1.5, "lifetime_ps": 41, "percent_of_heat": 3.8}, {"branch": 1, "at": "q = (1/9, 0, 1/3)", "equivalent_wavevectors": 12, "frequency_cm-1": 12, "speed_km_per_s": 1.4, "lifetime_ps": 20, "percent_of_heat": 3.4}, {"branch": 5, "at": "q = (1/9, 1/9, 1/3)", "equivalent_wavevectors": 12, "frequency_cm-1": 29, "speed_km_per_s": 2.2, "lifetime_ps": 8.8, "percent_of_heat": 2.8}, {"branch": 5, "at": "q = (2/9, 0, 1/3)", "equivalent_wavevectors": 12, "frequency_cm-1": 32, "speed_km_per_s": 2.2, "lifetime_ps": 8.8, "percent_of_heat": 2.6}], "heat_capacity_weighted_anharmonic_linewidth_percent_of_frequency": 4.7, "cubic_forces_at_classical_thermal_displacements_percent_of_harmonic": 23, "four_phonon_percent_of_heat_carrying_phonons_scattering": 12, "tunnelling_percent_of_conductivity": 17}, "structure": {"cell": {"a": 7.236, "c": 17.91}, "sites": [["Cs", "2b", 0, 0, 0.25], ["Cs", "4f", "1/3", "2/3", 0.0742], ["W", "4f", "1/3", "2/3", 0.6653], ["Cl", "6h", 0.5043, 0.0086, 0.25], ["Cl", "12k", 0.1733, 0.3466, 0.5906]], "relaxed_in": "r²SCAN+U+rVV10 (U = 3 eV on W)", "starting_structure": "a measured one from the Crystallography Open Database"}, "ground_state": {"method": "r²SCAN+U+rVV10", "program": "dft", "energy_above_hull_meV_per_atom": 0, "magnetic_order": "antiferromagnetic"}, "notes_on_the_results": {"notes": ["The forces are those of the antiferromagnetic state that was calculated, at 0 K. Its spins then have less symmetry than the crystal, so the fit averages the force constants over their domains, and misses the harmonic forces by 0.4%. Heat that the spins carry is left out, and so is their scattering of phonons. That scattering would lower the lattice's part, above all where the spins are disordered. In our test at 300 K, MnF₂, MnO and MnTe, and NiO and Fe₂O₃ with a U, came out at 0.7 to 1.4 times their measured conductivities, but Cr₂O₃ at 3.4 times.", "The conductivity would be 12% higher without four-phonon scattering, and 1% lower in the relaxation-time approximation.", "Our own correction for the longest sound waves, which phono3py's mesh samples poorly, gives 12% of the conductivity.", "The grains' walls are taken to scatter every phonon. The conductivity in grains includes 0.10 W/(m K) of tunnelling, which was calculated again with the walls' scattering added to the modes' widths. The values by axis within one grain include tunnelling.", "Tunnelling isn't calculated again for the mean values without four-phonon scattering and with one isotope of each element, but is held at 0.10 W/(m K).", "By the fitted force constants, the lowest optical mode at Γ is 22 cm⁻¹, moving the atoms mostly perpendicular to c, with 41% of its kinetic energy on W, 30% on Cl (17% on Cl2 and 14% on Cl1) and 29% on Cs (17% on Cs1 and 12% on Cs2); and the lowest mode of the waves that double the cell, at A, is 12 cm⁻¹, moving the atoms mostly perpendicular to c, with 37% of its kinetic energy on Cs (25% on Cs2 and 12% on Cs1), 33% on W and 30% on Cl (20% on Cl2 and 10% on Cl1). Under 40 cm⁻¹ the fit can be off by tens of cm⁻¹, and can hide a weak instability. A mode can be low because its atoms are heavy, so these shares needn't show which atom is held most loosely.", "At 300 K its phonons are strongly damped. Heat then also shifts their frequencies, which is left out, and can change the value by a third or more.", "A separate calculation of its harmonic spectrum, by frozen waves, found no imaginary mode at its own wavevectors.", "The remaining notes are on the crystal's structure and ground state.", "The lowest calculated mixture of competing phases rests on the fitted energy of W, with which that metal's compounds are usually off by 0.1 eV for each of its atoms, and seldom by over 0.3. Alloys and other metal-rich compounds of W are left out in r²SCAN+U+rVV10, and one of them might lower the mixture.", "A U works against bonds between atoms of Mo or W, and favours moments in their place. In this crystal, atoms of Mo or W have moments, and their polyhedra share edges or faces. Not all such neighbours really bond. But if these do, their moments, their couplings and the gap may be false, and a form with shorter bonds may be more stable.", "The ground state's band edges weren't searched for again with spin–orbit coupling, so its gap with that may be too wide.", "The gap in r²SCAN+U+rVV10 may be too narrow, but a U on Mo or W can also open a gap in a crystal that is really a metal."]}, "run_times": {"this_property": ["Drawing of randomly displaced supercells: 3 s on 4 vCPUs (AMD EPYC).", "r²SCAN+U+rVV10 single point, 26 runs (spin-polarised): from 43 s (168 atoms, 1 k-point) to 5.2 min (280 atoms, 2 k-points) on 16 vCPUs (AMD EPYC), summing to 54 min.", "PBEsol+U single point, 2 runs (56 atoms, spin-polarised): 15 s (8 k-points) and 33 s (30 k-points) on 16 vCPUs (AMD EPYC).", "PBEsol+U relaxation (56 atoms, 8 k-points, spin-polarised, 6 steps): 31 s on 16 vCPUs (AMD EPYC).", "PBEsol+U single point with band energies, 2 runs (56 atoms, 30 k-points, spin-polarised): 84 s (bands at 30 k-points) and 85 s (bands at 29 k-points) on 16 vCPUs (AMD EPYC).", "PBEsol+U DFPT permittivity and Born charges with their ground state (56 atoms, 6 k-points, further k-points of its own for the field's response, spin-polarised): 88 s on 16 vCPUs (AMD EPYC).", "phono3py and FourPhonon, phonon Boltzmann transport with three-phonon scattering and randomly sampled four-phonon processes, after a fit of force constants to given forces (28 atoms, 243 three-phonon q-points): 2.8 min on 16 vCPUs (AMD EPYC).", "Together these used 17 vCPU-hours."]}}